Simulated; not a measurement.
{"formula": "NiPdF6", "space_group": "Fm-3m", "property": "orbital make-up of the electronic states", "method": {"name": "r²SCAN+U (U = 2.4 eV on Ni), with Löwdin's projections of the states", "program": "our DFT code", "known_error": "In our tests on eleven compounds of Cr to Ni, VASP's U, which acts on other orbitals than our DFT code's, gave the d states 1 to 9 points more of the valence edge, in one made the lowest empty state another band's, and moved the d states' centre up by up to 0.4 eV and the anion's p down by up to 0.6 in the five where those were compared, while another choice of orbitals often changes a share by 10 to 60% of itself."}, "notes": ["Our DFT code projects the states on free atoms' orbitals, made orthogonal by Löwdin's method, and our own script averages over energy, so counts and shares are approximate.", "A shell's centre is the mean energy of the middle 80% of its filled states, over all its element's atoms, and its marks are the means around their 10% and 90% points. Its count includes its share of the bonds, so a formally empty shell has one too.", "What a shell has below the lowest energy that is counted, as in the 2s bands of N, O and F, is left out, so its count can be short.", "Energies are from the valence-band top, and states are counted down to −12 eV. A shell may have gaps between its marks, so its centre is a mean and needn't be a level. Weight in a distant band can pull a mark far out, and the centre too.", "The U lowers the filled states of the shell that it acts on and raises the empty ones, so these figures depend on its size.", "The shares of the highest filled and the lowest empty state are means over any states that are degenerate with them. Those within 0.3 eV can differ, since a flatter band nearby can outweigh that state.", "The rest of the states lies in shells that aren't named, such as most elements' outer s, or in no orbital, as between the atoms. Most metals' empty p shells aren't projected on, so their neighbours' counts and shares take in part of that weight.", "The remaining notes are on the crystal's structure and ground state.", "In our tests on five chlorides and bromides, the gap in r²SCAN with a U was up to 1.5 eV too narrow. We have tested no fluoride, whose gap may be several eV too narrow.", "r²SCAN+U can choose the wrong magnetic order, or give one to a crystal that really has none."], "caution": "The crystal's structure or ground state is in some doubt; see the notes after the results.", "structure": {"cell": {"a": 7.767}, "sites": [["Ni", "4a", 0, 0, 0], ["Pd", "4b", 0.5, 0.5, 0.5], ["F", "24e", 0.2537, 0, 0]], "relaxed_in": "r²SCAN+U (U = 2.4 eV on Ni)", "starting_structure": "a calculated one from the Alexandria database"}, "values": {"filled_shells": {"Ni 3d": {"electrons_per_atom": 8.1, "centre_eV": -2.0, "lower_mark_eV": -4.8, "upper_mark_eV": -0.3}, "Pd 4d": {"electrons_per_atom": 7.5, "centre_eV": -3.33, "lower_mark_eV": -6.4, "upper_mark_eV": -0.1}, "F 2p": {"electrons_per_atom": 5.6, "centre_eV": -2.67, "lower_mark_eV": -5.5, "upper_mark_eV": -0.6}}, "shares_within_0.3_eV_of_the_valence_band_top_percent": {"F 2p": 51, "Pd 4d": 33, "Ni 3d": 14, "the rest": 2}, "shares_within_0.3_eV_of_the_conduction_band_bottom_percent": {"Pd 4d": 54, "F 2p": 29, "Ni 3d": 5, "the rest": 12}, "shares_of_the_highest_filled_state_percent": {"F 2p": 43, "Ni 3d": 31, "Pd 4d": 25, "the rest": 2}, "shares_of_the_lowest_empty_state_percent": {"Pd 4d": 56, "F 2p": 27, "Ni 3d": 2, "the rest": 16}}, "ground_state": {"method": "r²SCAN+U", "program": "our DFT code", "energy_above_hull_meV_per_atom": 91, "magnetic_order": "antiferromagnetic"}, "notes_on_the_results": {"notes": ["The remaining notes are on the crystal's structure and ground state.", "The crystal lies 91 meV per atom above another structure of this formula, one built by analogy with a form of NiPtF₆, in space group R-3."]}, "run_times": {"this_property": ["Our DFT code, r²SCAN+U single point with density of states (16 atoms, 6×6×6 k-mesh, 12×12×12 k-mesh for the density of states, spin-polarised): 52 s on 16 vCPUs (AMD EPYC)."]}}